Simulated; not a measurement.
{"subject": "A step of wet etching: the Al–O bond of Al(OH)₂(H₂O)–OSi(OH)₃, attacked in water by NH₃, with 3 further water molecules", "context": "The cluster is a free molecule that stands for one site of a silicate of Al, with no lattice to hold it. A metal starts with at most four neighbours here, fewer than it has in many solids, and so may react far more easily than its film. Its levels include its uptake of water, which is taken to be fast, so they aren't like for like with a nonmetal's. It can take up only the case's own few waters, which it shares with any second metal, so it may still have too few. The etchant is met in ammonia and the SC-1 clean. Clusters and etchants are crossed systematically, so this needn't be a workable etch, and one step's rate isn't a film's etch rate.", "cluster_smiles": "O[Si](O)(O)[O:2][Al:1]([OH])([OH])<-[OH2]", "etchant_smiles": "[NH3:3]", "numbered_atoms": "1 is the centre, 2 leaves it, and 3 or an atom like it attacks. Protons on N, O, S and halogens are free to move, so the names are of the starting forms.", "total_charge": 0, "method": {"search": "A learned potential (OrbMol-v2), with a correction for the solvent that we fitted to DFT, searched at random for the complexes, intermediates and saddles, with protons passing directly or by way of the other molecules. It kept only paths on which the named etchant breaks the named bond, though a water may bind the centre too, and which leave the cluster's other bonds whole. So an attack by another of the molecules, on another bond or on a capping group may be faster. It also left out structures with a further bridge to a metal, which can be much lower. Most of that search ran on a quicker network that we taught to copy the potential, which then refined the lowest. A second search tried more of the waters on each metal, and other ways of sharing them and their protons, at the minima and saddles of the likelier paths, and a third did so again at those that then seemed to decide the barrier. DFT converged those that seemed clearly lower, and ωB97M-V chose among them. B3LYP-D4 binds each of a metal's ligands about 10 kJ/mol more weakly than ωB97M-V. That, and its liking for H₃O⁺, were then allowed for in choosing those forms, the paths and the side wells. All structures are closed shells, so no path by way of radicals, or of the solid's own electrons and holes, was searched.", "structures_and_vibrations": "B3LYP-D4 in PySCF, in a C-PCM continuum of water with SMD's radii (but at least 2 Å for metals), then converged the lowest candidates, followed each saddle downhill to both its ends by relaxations in short steps, and gave the vibrations, by differences of its forces. Its basis is def2-SVP on H to F, and def2-TZVP on heavier atoms without the main groups' f functions, with diffuse functions on N, chalcogens and halogens. Every structure, vibration and energy here is from DFT or beyond. ", "energies": "Final energies are single points by PySCF, in the def2-TZVPD basis with density fitting, in SMD's continuum of water at 25 °C, with SMD18's radii for Br and I and at least 2 Å for each metal. Elements past Kr have def2's scalar-relativistic core potentials, and there is no other relativity, no spin–orbit coupling and no counterpoise correction. The second continuum is C-PCM, with 1.2 times the van der Waals radii (1.32 Å for H, and at least 2.4 Å for metals) and no surface tensions. The values in a vacuum are on the same structures. There most ions with two or more negative charges don't bind their last electrons, which only the basis holds in. CCSD(T) is a composite estimate of its basis limit in a vacuum, with ωB97M-V's solvation energy added: Hartree–Fock in quadruple zeta, MP2's correlation extrapolated from triple and quadruple zeta (both by PySCF), and Psi4's DLPNO-CCSD(T) less its local MP2 in triple zeta, with its normal cut-offs, but for a tight one on pairs and looser ones on triples. The bases are jun-cc-pV(n+d)Z for H, B to F and Al to Cl, cc-pwCVnZ for the d block, and aug-cc-pwCVnZ less its highest diffuse shell for the heavier p block, with core potentials from Cu on. The d block's outer cores and the heavier p block's d shells are correlated, and other cores are frozen. On 14 small reactions of ours, the local approximation was 0.014 eV (0.6% of their mean size) from canonical CCSD(T) on average, and at most 0.04 eV (3%), and bound every complex a little too weakly.", "charges_and_bond_orders": "Charges, Wiberg's bond orders (both in intrinsic atomic orbitals) and frontier levels are ωB97M-V's in SMD. Atoms are numbered by their lines in that point's own structure, and angles are in degrees.", "free_energies": "A free energy adds to each method's energy the zero-point and thermal terms of a rigid rotor and harmonic oscillator, with Grimme's free-rotor entropy for soft modes, at 1 mol/L. Each state is the lowest arrangement that was found for it, with no symmetry number or entropy of conformers, so values are for one bond. Changes of conformer and of hydrogen bonds, the moves of protons away from an intermediate's centre or within the reactants' and products' complexes, and a metal's uptake of water are all taken to be fast.", "barriers_and_rates": "The barrier is the largest rise in free energy along the path, from the separate reactants, their complex, or any intermediate that is reached before that rise's top. B3LYP-D4, with estimated thermal terms, judges which minima off the path are so reached. But where such a minimum seemed deep enough to raise the barrier, and its way in lay within about 30 kJ/mol of that top, ωB97M-V at 25 °C settles it for all methods. Every method's barrier is along the path that is lowest by ωB97M-V, which needn't be its own lowest. Rates are Eyring's, with no tunnelling or recrossing. The continuum is that of pure water at 25 °C at every temperature, which is a rough stand-in for a hot or concentrated bath, and its own entropy is counted in the energy. Bringing molecules together costs a gas's entropy here, so a barrier from the separate reactants probably grows too fast with temperature, by roughly 15 kJ/mol in 100 K, and these rates give no reliable activation energy."}, "known_errors": "These calculations missed their check against measurements, in every method. On 31 measured rates of molecules in water, ωB97M-V's barriers are 13 kJ/mol (17%) off on average, which is over a hundredfold in rate. It orders 49 of 53 clearly different pairs of molecules' rates rightly, but its differences are about as far off as the measured ones are large. Against 19 etch rates of Si, Ge and their compounds, each taken as one site's barrier, it's 27 kJ/mol (30%) off, and orders only 16 of 21 clear pairs rightly, so it doesn't predict selectivities. Its 22 activation energies are 30 kJ/mol (51%) too low on average. No molecule tested an oxidation, fluoride's attack on Si, or any bond of Si or Ge but Si–O, and nothing tested HfO₂, ZrO₂, a low-k film or any III–V compound but AlN. For metals, ωB97M-V's barriers are 15 kJ/mol (29%) too low on average for eight exchanges on dissolved Al and Ga. Against nine etch rates of metals' oxides they are 44 (54%) too low, and order only 8 of 14 clear pairs rightly. In our own tests, three new searches in place of the one, with an earlier and less thorough way of following them up, moved 102 barriers by 4 kJ/mol (6%) on average, 13 of them by over 10, and by at most 26. Converging and vibrating the structures again in a triple-zeta basis on every atom moved 21 smaller cases' barriers by 1.2 kJ/mol (1.4%) on average, and by at most 4. The forces leave out the grid's response. Adding it, on a finer grid, moved 34 structures' free energies by 0.3 kJ/mol on average (0.4% of a typical barrier), and by at most 3.", "separate_reactants": {"about": "The zero of every level is the cluster alone at 1 mol/L, and the etchant together with its waters at 1 mol/L, each in the continuum. Its metal has taken up no more water there, so the other levels include any that it then binds.", "cluster": {"centre": "Al2", "centre's_charge": 1.58, "centre's_neighbours": [{"atoms": "Al2–O5", "group": "O(Si), which leaves", "length_ang": 1.746, "bond_order": 0.56, "charge": -1.08, "hydrogen_bonds_accepted": 0}, {"atoms": "Al2–O1", "group": "OH", "length_ang": 1.735, "bond_order": 0.66, "charge": -0.99, "hydrogen_bonds_accepted": 0, "angle_from_the_leaving_atom": 117}, {"atoms": "Al2–O3", "group": "OH", "length_ang": 1.735, "bond_order": 0.66, "charge": -0.99, "hydrogen_bonds_accepted": 0, "angle_from_the_leaving_atom": 111}, {"atoms": "Al2–O4", "group": "OH₂", "length_ang": 1.889, "bond_order": 0.37, "charge": -0.72, "hydrogen_bonds_accepted": 0, "angle_from_the_leaving_atom": 98}], "highest_filled_eV": -10.998, "lowest_empty_eV": 0.437}, "etchant_with_its_waters": {"molecules": "NH₃ + 3 H₂O", "highest_filled_eV": -10.594, "imaginary_modes_counted_as_real_per_cm": ["14i"]}}, "mechanism": "binding first: the metal takes a new group, beside its waters or in place of one, and the bond breaks afterwards", "lowest_path_found": [{"point": "the reactants' complex", "molecules": "AlSiH₆O₇⁻ + NH₄⁺ + 3 H₂O", "free_energy_at_25_C_kJ_per_mol": {"ωB97M-V": -34.0, "PBE0-D3(BJ)": -43.8, "r²SCAN-D4": -46.2, "LC-ωPBE-D3(BJ)": -35.1, "ωB97M-V in C-PCM": -41.9}, "energy_without_thermal_terms_by_ωB97M-V_kJ_per_mol": -116.9, "centre": "Al6", "centre's_charge": 1.52, "centre's_neighbours": [{"atoms": "Al6–O5", "group": "O(Si), which leaves", "length_ang": 1.748, "bond_order": 0.57, "charge": -1.07, "hydrogen_bonds_accepted": 0}, {"atoms": "Al6–O7", "group": "OH", "length_ang": 1.785, "bond_order": 0.53, "charge": -0.91, "hydrogen_bonds_accepted": 2, "angle_from_the_leaving_atom": 106}, {"atoms": "Al6–O8", "group": "OH", "length_ang": 1.775, "bond_order": 0.57, "charge": -0.94, "hydrogen_bonds_accepted": 1, "angle_from_the_leaving_atom": 105}, {"atoms": "Al6–O9", "group": "OH", "length_ang": 1.754, "bond_order": 0.64, "charge": -0.99, "hydrogen_bonds_accepted": 0, "angle_from_the_leaving_atom": 114}]}, {"point": "saddle 1", "what": "Between the two ends of its descents, Al6–N10 forms.", "unstable_mode_per_cm": "143i", "that_mode_mostly_changes": ["Al6–N10"], "free_energy_at_25_C_kJ_per_mol": {"ωB97M-V": 11.3, "PBE0-D3(BJ)": 7.1, "r²SCAN-D4": 3.6, "LC-ωPBE-D3(BJ)": 14.2, "ωB97M-V in C-PCM": 3.8}, "energy_without_thermal_terms_by_ωB97M-V_kJ_per_mol": -62.3, "centre": "Al6", "centre's_charge": 1.51, "centre's_neighbours": [{"atoms": "Al6–O5", "group": "O(Si), which leaves", "length_ang": 1.746, "bond_order": 0.56, "charge": -1.07, "hydrogen_bonds_accepted": 0}, {"atoms": "Al6–O7", "group": "OH", "length_ang": 1.743, "bond_order": 0.66, "charge": -0.98, "hydrogen_bonds_accepted": 0, "angle_from_the_leaving_atom": 114}, {"atoms": "Al6–O8", "group": "OH", "length_ang": 1.765, "bond_order": 0.57, "charge": -0.95, "hydrogen_bonds_accepted": 1, "angle_from_the_leaving_atom": 114}, {"atoms": "Al6–O9", "group": "OH₂", "length_ang": 1.854, "bond_order": 0.42, "charge": -0.75, "hydrogen_bonds_accepted": 0, "angle_from_the_leaving_atom": 105}, {"atoms": "Al6–N10", "group": "NH₃", "length_ang": 3.022, "bond_order": 0.1, "charge": -0.84, "hydrogen_bonds_accepted": 1, "angle_from_the_leaving_atom": 81}]}, {"point": "intermediate 1", "what": "an intermediate with the bond whole, and a new group other than water on the metal", "molecules": "AlSiH₁₀NO₇ + 3 H₂O", "free_energy_at_25_C_kJ_per_mol": {"ωB97M-V": -19.5, "PBE0-D3(BJ)": -21.8, "r²SCAN-D4": -28.2, "LC-ωPBE-D3(BJ)": -18.7, "ωB97M-V in C-PCM": -25.8}, "energy_without_thermal_terms_by_ωB97M-V_kJ_per_mol": -104.3, "centre": "Al6", "centre's_charge": 1.48, "centre's_neighbours": [{"atoms": "Al6–O5", "group": "O(Si), which leaves", "length_ang": 1.764, "bond_order": 0.55, "charge": -1.08, "hydrogen_bonds_accepted": 0}, {"atoms": "Al6–O7", "group": "OH", "length_ang": 1.79, "bond_order": 0.57, "charge": -0.94, "hydrogen_bonds_accepted": 1, "angle_from_the_leaving_atom": 121}, {"atoms": "Al6–O8", "group": "OH", "length_ang": 1.788, "bond_order": 0.57, "charge": -0.94, "hydrogen_bonds_accepted": 1, "angle_from_the_leaving_atom": 117}, {"atoms": "Al6–O9", "group": "OH₂", "length_ang": 2.036, "bond_order": 0.32, "charge": -0.71, "hydrogen_bonds_accepted": 0, "angle_from_the_leaving_atom": 89}, {"atoms": "Al6–N10", "group": "NH₃", "length_ang": 2.047, "bond_order": 0.35, "charge": -0.8, "hydrogen_bonds_accepted": 0, "angle_from_the_leaving_atom": 91}]}, {"point": "saddle 2", "what": "Between the two ends of its descents, H26 moves from O12 to O5 and H27 moves from O7 to O12.", "unstable_mode_per_cm": "334i", "that_mode_mostly_changes": ["O5–H26", "O12–H26"], "free_energy_at_25_C_kJ_per_mol": {"ωB97M-V": 23.2, "PBE0-D3(BJ)": 13.1, "r²SCAN-D4": 2.2, "LC-ωPBE-D3(BJ)": 20.4, "ωB97M-V in C-PCM": 10.1}, "energy_without_thermal_terms_by_ωB97M-V_kJ_per_mol": -57.6, "centre": "Al6", "centre's_charge": 1.46, "centre's_neighbours": [{"atoms": "Al6–O5", "group": "O(Si), which leaves", "length_ang": 1.935, "bond_order": 0.38, "charge": -0.98, "hydrogen_bonds_accepted": 1}, {"atoms": "Al6–O7", "group": "OH", "length_ang": 1.806, "bond_order": 0.55, "charge": -0.94, "hydrogen_bonds_accepted": 1, "angle_from_the_leaving_atom": 89}, {"atoms": "Al6–O8", "group": "OH", "length_ang": 1.8, "bond_order": 0.55, "charge": -0.94, "hydrogen_bonds_accepted": 1, "angle_from_the_leaving_atom": 89}, {"atoms": "Al6–O9", "group": "OH", "length_ang": 1.798, "bond_order": 0.55, "charge": -0.92, "hydrogen_bonds_accepted": 1, "angle_from_the_leaving_atom": 91}, {"atoms": "Al6–N10", "group": "NH₃", "length_ang": 2.091, "bond_order": 0.35, "charge": -0.8, "hydrogen_bonds_accepted": 0, "angle_from_the_leaving_atom": 178}], "other_changing_bonds": [{"atoms": "O5–H26", "length_ang": 1.3, "bond_order": 0.33}, {"atoms": "O7–H27", "length_ang": 1.614, "bond_order": 0.15}, {"atoms": "O12–H26", "length_ang": 1.133, "bond_order": 0.5}]}, {"point": "intermediate 2", "what": "an intermediate with the bond whole, and a new group other than water on the metal", "molecules": "AlSiH₁₀NO₇ + 3 H₂O", "free_energy_at_25_C_kJ_per_mol": {"ωB97M-V": 5.4, "PBE0-D3(BJ)": 0.6, "r²SCAN-D4": -7.3, "LC-ωPBE-D3(BJ)": 4.3, "ωB97M-V in C-PCM": -5.4}, "energy_without_thermal_terms_by_ωB97M-V_kJ_per_mol": -75.3, "centre": "Al6", "centre's_charge": 1.48, "centre's_neighbours": [{"atoms": "Al6–O5", "group": "OH(Si), which leaves", "length_ang": 2.049, "bond_order": 0.3, "charge": -0.86, "hydrogen_bonds_accepted": 0}, {"atoms": "Al6–O7", "group": "OH", "length_ang": 1.786, "bond_order": 0.57, "charge": -0.93, "hydrogen_bonds_accepted": 1, "angle_from_the_leaving_atom": 87}, {"atoms": "Al6–O8", "group": "OH", "length_ang": 1.787, "bond_order": 0.56, "charge": -0.95, "hydrogen_bonds_accepted": 1, "angle_from_the_leaving_atom": 89}, {"atoms": "Al6–O9", "group": "OH", "length_ang": 1.784, "bond_order": 0.57, "charge": -0.92, "hydrogen_bonds_accepted": 1, "angle_from_the_leaving_atom": 88}, {"atoms": "Al6–N10", "group": "NH₃", "length_ang": 2.046, "bond_order": 0.36, "charge": -0.8, "hydrogen_bonds_accepted": 0, "angle_from_the_leaving_atom": 178}]}, {"point": "saddle 3", "what": "Between the two ends of its descents, Al6–O5 breaks.", "unstable_mode_per_cm": "79i", "that_mode_mostly_changes": ["O5–Al6"], "free_energy_at_25_C_kJ_per_mol": {"ωB97M-V": 15.3, "PBE0-D3(BJ)": 10.6, "r²SCAN-D4": 5.5, "LC-ωPBE-D3(BJ)": 17.0, "ωB97M-V in C-PCM": 6.5}, "energy_without_thermal_terms_by_ωB97M-V_kJ_per_mol": -65.2, "centre": "Al6", "centre's_charge": 1.53, "centre's_neighbours": [{"atoms": "Al6–O5", "group": "OH(Si), which leaves", "length_ang": 2.795, "bond_order": 0.1, "charge": -0.9, "hydrogen_bonds_accepted": 0}, {"atoms": "Al6–O7", "group": "OH", "length_ang": 1.761, "bond_order": 0.6, "charge": -0.93, "hydrogen_bonds_accepted": 1, "angle_from_the_leaving_atom": 83}, {"atoms": "Al6–O8", "group": "OH", "length_ang": 1.757, "bond_order": 0.6, "charge": -0.95, "hydrogen_bonds_accepted": 1, "angle_from_the_leaving_atom": 74}, {"atoms": "Al6–O9", "group": "OH", "length_ang": 1.76, "bond_order": 0.59, "charge": -0.93, "hydrogen_bonds_accepted": 1, "angle_from_the_leaving_atom": 79}, {"atoms": "Al6–N10", "group": "NH₃", "length_ang": 1.971, "bond_order": 0.4, "charge": -0.81, "hydrogen_bonds_accepted": 0, "angle_from_the_leaving_atom": 172}]}, {"point": "the products' complex", "molecules": "SiH₄O₄ + AlH₆NO₃ + 3 H₂O", "free_energy_at_25_C_kJ_per_mol": {"ωB97M-V": 5.0, "PBE0-D3(BJ)": -4.6, "r²SCAN-D4": -4.8, "LC-ωPBE-D3(BJ)": 4.6, "ωB97M-V in C-PCM": 0.4}, "energy_without_thermal_terms_by_ωB97M-V_kJ_per_mol": -73.9, "centre": "Al6", "centre's_charge": 1.56, "centre's_neighbours": [{"atoms": "Al6–O5", "group": "OH(Si), which leaves", "length_ang": 3.896, "bond_order": 0, "charge": -0.92, "hydrogen_bonds_accepted": 1}, {"atoms": "Al6–O7", "group": "OH", "length_ang": 1.765, "bond_order": 0.57, "charge": -0.91, "hydrogen_bonds_accepted": 2}, {"atoms": "Al6–O8", "group": "OH", "length_ang": 1.742, "bond_order": 0.67, "charge": -0.98, "hydrogen_bonds_accepted": 0}, {"atoms": "Al6–O9", "group": "OH", "length_ang": 1.756, "bond_order": 0.61, "charge": -0.93, "hydrogen_bonds_accepted": 1}, {"atoms": "Al6–N10", "group": "NH₃", "length_ang": 1.94, "bond_order": 0.41, "charge": -0.83, "hydrogen_bonds_accepted": 0}]}], "barrier": {"at_25_C_kJ_per_mol": {"ωB97M-V": 57.1, "PBE0-D3(BJ)": 56.8, "r²SCAN-D4": 51.6, "LC-ωPBE-D3(BJ)": 55.5, "ωB97M-V in C-PCM": 52.1}, "range_over_the_methods_kJ_per_mol": 5.5, "that_range_as_percent_of_ωB97M-V's_barrier": 10, "by_ωB97M-V_it_runs": "from the reactants' complex to saddle 2", "its_parts_by_ωB97M-V_kJ_per_mol": {"energy_in_a_vacuum": 67.0, "the_continuum": -7.7, "zero_point_energy": -7.7, "thermal_enthalpy": -5.4, "minus_T_times_entropy": 11.0}, "the_same_rise_by_the_structures'_B3LYP-D4_kJ_per_mol": 66.1}, "rates": [{"celsius": 25, "barrier_by_ωB97M-V_kJ_per_mol": 57.1, "log10_of_the_rate_per_second_with_1_mol_per_L_of_etchant": {"ωB97M-V": 2.8, "PBE0-D3(BJ)": 2.8, "r²SCAN-D4": 3.7, "LC-ωPBE-D3(BJ)": 3.1, "ωB97M-V in C-PCM": 3.7}}, {"celsius": 80, "barrier_by_ωB97M-V_kJ_per_mol": 59.0, "log10_of_the_rate_per_second_with_1_mol_per_L_of_etchant": {"ωB97M-V": 4.1, "PBE0-D3(BJ)": 4.2, "r²SCAN-D4": 5.2, "LC-ωPBE-D3(BJ)": 4.4, "ωB97M-V in C-PCM": 4.9}}], "net_reaction": {"about": "That bond's reaction with the neutral reagent, between separate molecules in the continuum with no explicit water, each at 1 mol/L but for water, which is pure. The form of [NH2][Al]([OH])([OH])<-[OH2] that is used has NH₃(Al) and OH(Al) in place of the named form's NH₂(Al) and OH₂(Al), since none was found that is clearly lower by ωB97M-V. Against eight measured equilibria, ωB97M-V's net reactions are 28 kJ/mol (109%) too favourable for the four in which HF replaces a borate's OH, and 6 (47%) off on average for the rest.", "smiles": "N + [OH][Al]([OH])(<-[OH2])[O][Si](O)(O)O >> O[Si](O)(O)O + [NH2][Al]([OH])([OH])<-[OH2]", "free_energy_at_25_C_kJ_per_mol": {"ωB97M-V": -9.0, "PBE0-D3(BJ)": -11.0, "r²SCAN-D4": -8.7, "LC-ωPBE-D3(BJ)": -12.6, "CCSD(T)": -8.2, "ωB97M-V in C-PCM": -2.2}, "energy_without_thermal_terms_by_ωB97M-V_kJ_per_mol": 0.2}, "other_saddles_or_held_points": {"about": "These are the structures' own B3LYP-D4 energies, with no thermal terms, above the reactants' complex. None is on the paths above.", "list": [{"between": ["the reactants' complex", "intermediate 2"], "is_a_saddle": true, "energy_kJ_per_mol": 100.3, "changing_bonds_ang": ["O–H 1.49", "Al–N 3.11", "O–H 1.04"]}]}, "starts_in_the_search": 11614, "series": ["M(OH)₂(H₂O)–OSi(OH)₃, in which what changes is the element M", "Al(OH)₂(H₂O)–OSi(OH)₃ with each etchant"], "structures_ang": {"the separate cluster": ["O 0.134 1.216 2.750", "Al 0.740 0.417 1.334", "O 2.472 0.324 1.316", "O 0.028 -1.332 1.302", "O 0.112 0.955 -0.204", "Si -0.574 0.390 -1.535", "O 0.335 0.539 -2.889", "O -0.872 -1.205 -1.175", "O -1.940 1.174 -1.977", "H -0.822 1.285 2.871", "H 2.945 0.291 2.158", "H -0.344 -1.583 0.410", "H 0.518 -2.089 1.665", "H 1.223 0.153 -2.888", "H -1.303 -1.795 -1.811", "H -2.653 1.261 -1.327"], "the reactants' complex": ["O -0.532 -3.468 -1.200", "Si -0.209 -2.007 -0.504", "O 1.429 -1.787 -0.504", "O -0.725 -2.218 1.036", "O -0.937 -0.792 -1.247", "Al -1.348 0.904 -1.354", "O 0.146 1.789 -0.938", "O -2.623 1.148 -0.144", "O -1.816 1.412 -2.966", "N 0.756 1.229 1.758", "O 2.520 -1.013 1.901", "O -1.807 0.032 2.113", "O 2.327 0.430 -1.692", "H -0.113 -3.656 -2.052", "H 1.780 -1.000 -1.010", "H -1.135 -1.435 1.483", "H 0.166 2.739 -1.115", "H -3.016 2.029 -0.074", "H 3.461 -0.839 1.750", "H -2.685 1.139 -3.290", "H 1.480 0.482 1.839", "H 1.037 2.048 2.304", "H 0.618 1.497 0.754", "H -0.150 0.862 2.112", "H 2.189 -1.390 1.051", "H -2.485 -0.009 2.804", "H -2.222 0.488 1.322", "H 2.355 0.383 -2.660", "H 1.540 1.004 -1.478"], "saddle 1": ["O -1.288 1.787 -1.339", "Si 0.327 1.550 -1.300", "O 0.792 1.876 -2.846", "O 1.069 2.634 -0.280", "O 0.763 0.102 -0.793", "Al 0.549 -1.193 0.358", "O 1.947 -2.214 0.555", "O -1.060 -1.918 0.329", "O 0.504 -0.347 2.007", "N 0.278 -2.794 -2.191", "O -1.838 0.547 2.781", "O 2.045 1.763 2.120", "O -2.733 0.134 0.244", "H -1.860 1.209 -0.770", "H 1.741 1.945 -3.024", "H 0.910 3.581 -0.412", "H 2.219 -2.766 -0.190", "H -1.100 -2.464 -0.476", "H 2.990 1.566 2.037", "H -0.390 -0.012 2.339", "H -0.451 -2.628 -2.889", "H 1.116 -2.324 -2.541", "H 0.479 -3.797 -2.218", "H -1.787 1.487 3.010", "H 1.146 0.426 2.107", "H 1.780 2.154 1.253", "H -2.310 0.511 1.912", "H -3.640 -0.100 -0.004", "H -2.197 -0.715 0.220"], "intermediate 1": ["O 0.622 2.856 -0.772", "Si -0.194 1.602 -1.456", "O -1.801 1.933 -1.404", "O 0.191 1.610 -3.066", "O 0.168 0.211 -0.757", "Al -0.258 -1.057 0.392", "O -1.959 -1.578 0.593", "O 1.070 -1.695 1.405", "O -0.573 0.375 1.804", "N -0.052 -2.495 -1.050", "O 1.428 2.140 1.751", "O 3.091 0.049 1.643", "O -3.350 -0.298 -1.343", "H 0.937 2.703 0.150", "H -2.403 1.143 -1.423", "H 1.124 1.485 -3.295", "H -2.428 -1.211 1.354", "H 1.448 -2.547 1.147", "H 2.367 -0.634 1.537", "H 0.138 1.071 1.877", "H 0.873 -2.483 -1.489", "H -0.202 -3.449 -0.709", "H -0.729 -2.350 -1.804", "H 1.623 2.738 2.489", "H -0.734 0.057 2.707", "H 3.596 0.014 0.817", "H 2.155 1.456 1.732", "H -3.291 -0.808 -2.165", "H -2.857 -0.837 -0.663"], "saddle 2": ["O -1.391 2.717 -0.380", "Si -2.034 1.333 0.207", "O -2.893 1.854 1.514", "O -3.035 0.601 -0.867", "O -0.878 0.260 0.607", "Al -0.193 -1.296 -0.318", "O 0.603 -1.806 1.221", "O -1.877 -1.756 -0.756", "O 0.731 -0.246 -1.448", "N 0.533 -3.012 -1.267", "O 1.213 2.254 -0.956", "O 0.677 0.410 2.442", "O 2.451 2.073 1.457", "H -0.440 2.659 -0.657", "H -3.527 1.234 1.904", "H -2.764 -0.359 -0.972", "H 1.189 -2.573 1.218", "H -2.017 -2.488 -1.369", "H 1.077 1.281 -1.210", "H 1.278 -0.658 -2.128", "H 1.554 -3.088 -1.231", "H 0.169 -3.873 -0.848", "H 0.280 -3.051 -2.259", "H 3.343 1.713 1.336", "H 1.641 2.680 -1.714", "H -0.113 0.486 1.633", "H 0.912 -0.543 2.178", "H 1.428 1.008 2.126", "H 2.084 2.184 0.541"], "intermediate 2": ["O 1.598 -3.430 0.545", "Si 0.835 -2.409 -0.482", "O -0.576 -3.023 -0.997", "O 1.944 -2.130 -1.636", "O 0.440 -0.968 0.258", "Al -1.156 0.313 0.159", "O -0.187 1.265 -1.000", "O -0.984 0.622 1.911", "O -2.129 -1.066 -0.418", "N -2.725 1.625 0.105", "O 1.540 0.257 -2.736", "O 2.462 0.400 1.140", "O 0.988 2.446 2.161", "H 1.072 -3.867 1.231", "H -1.333 -2.365 -0.857", "H 1.834 -1.267 -2.129", "H -0.548 2.107 -1.306", "H -0.522 -0.073 2.400", "H -3.124 1.755 -0.829", "H -3.031 -0.923 -0.729", "H -3.495 1.322 0.709", "H 1.239 -0.440 0.607", "H -2.455 2.557 0.436", "H 0.869 0.658 -2.104", "H 1.092 0.216 -3.594", "H 2.992 0.720 0.394", "H 2.040 1.210 1.530", "H 1.129 2.641 3.100", "H 0.191 1.847 2.131"], "saddle 3": ["O 1.686 -3.814 0.335", "Si 0.915 -2.559 -0.397", "O -0.563 -3.060 -0.870", "O 1.931 -2.164 -1.612", "O 0.644 -1.265 0.572", "Al -1.524 0.439 0.121", "O -0.459 1.104 -1.113", "O -1.081 0.657 1.807", "O -2.236 -1.116 -0.298", "N -3.051 1.684 0.067", "O 1.993 0.508 -1.915", "O 2.593 0.563 0.823", "O 0.923 2.507 1.873", "H 1.175 -4.350 0.960", "H -1.278 -2.373 -0.708", "H 1.987 -1.199 -1.841", "H -0.604 2.026 -1.366", "H -0.562 -0.075 2.171", "H -3.475 1.762 -0.864", "H -3.012 -1.106 -0.876", "H -3.802 1.399 0.706", "H 1.390 -0.622 0.734", "H -2.784 2.636 0.344", "H 1.053 0.763 -1.676", "H 2.201 0.962 -2.745", "H 2.087 1.321 1.203", "H 2.606 0.724 -0.143", "H 1.100 2.757 2.792", "H 0.145 1.890 1.913"], "the products' complex": ["O 0.205 -2.610 -1.502", "Si 1.574 -1.886 -0.990", "O 2.112 -0.696 -1.964", "O 2.769 -3.012 -1.029", "O 1.284 -1.318 0.523", "Al -2.199 0.199 -0.340", "O -1.239 1.680 -0.331", "O -3.877 0.605 -0.110", "O -1.839 -0.937 -1.630", "N -1.503 -0.788 1.178", "O 1.364 1.745 -1.206", "O 2.234 1.042 1.388", "O -0.117 2.160 2.124", "H -0.602 -2.018 -1.563", "H 1.812 0.235 -1.753", "H 2.599 -3.875 -0.625", "H -1.667 2.485 -0.656", "H -4.545 -0.071 -0.287", "H -1.569 -0.265 2.057", "H -2.051 -0.704 -2.544", "H -1.996 -1.675 1.326", "H 1.738 -0.498 0.853", "H -0.501 -1.022 1.040", "H 0.410 1.714 -0.944", "H 1.838 1.696 -0.351", "H 2.962 1.155 2.018", "H 1.438 1.482 1.789", "H -0.074 3.114 2.287", "H -0.558 2.064 1.242"]}, "run_times": ["search by a learned potential (OrbMol-v2) plus a model of solvation (29 atoms): 659 s on 32 vCPUs (AMD EPYC).", "convergence of saddles, with the descents to their ends, by B3LYP-D4 in C-PCM water, in PySCF, 4 runs (29 atoms): 737 to 1,269 s each on 8 vCPUs (AMD EPYC).", "relaxation of the lowest candidates by B3LYP-D4 in C-PCM water, in PySCF, 8 runs (16 to 29 atoms): 40 to 472 s each on 8 vCPUs (AMD EPYC, Intel Xeon).", "search by a learned potential (OrbMol-v2) plus a model of solvation, 8 runs (11 to 29 atoms): 48 to 1,280 s each on 16 vCPUs (AMD EPYC).", "vibrations by B3LYP-D4 in C-PCM water, in PySCF, 8 runs (29 atoms): 525 to 873 s each on 32 vCPUs (AMD EPYC, Intel Xeon).", "def2-TZVPD single points in PySCF, in four functionals in SMD water, and in ωB97M-V also in C-PCM and a vacuum, 12 runs (29 atoms): 538 to 960 s each on 8 vCPUs (AMD EPYC, Intel Xeon).", "vibrations by B3LYP-D4 in C-PCM water, in PySCF (16 atoms): 237 s on 16 vCPUs (AMD EPYC).", "relaxation of the lowest candidates by B3LYP-D4 in C-PCM water, in PySCF, 4 runs (4 to 13 atoms): 19 to 121 s each on 4 vCPUs (AMD EPYC, Intel Xeon).", "vibrations by B3LYP-D4 in C-PCM water, in PySCF, 4 runs (4 to 13 atoms): 12 to 175 s each on 4 vCPUs (AMD EPYC, Intel Xeon).", "search by a learned potential (OrbMol-v2) plus a model of solvation, 2 runs (4 to 9 atoms): 14 to 208 s each on 4 vCPUs (AMD EPYC).", "def2-TZVPD single points in PySCF, in four functionals in SMD water, and in ωB97M-V also in C-PCM and a vacuum, 5 runs (4 to 16 atoms): 14 to 324 s each on 4 vCPUs (AMD EPYC, Intel Xeon)."]}